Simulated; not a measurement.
{"formula": "Mg5In", "space_group": "Cmmm", "property": "Bader charges", "method": {"name": "r²SCAN, with Bader's analysis of the density", "program": "our DFT code", "known_error": "In our tests on over 100 crystals, our DFT code's and VASP's mean charges of an element differed by 0.01 e in the median, and by about 0.3 e at most, in perchlorates, where our DFT code's match a calculation with all the electrons."}, "notes": ["Sites are numbered by element in the order of the structure's list, and are given only where an element's atoms differ by 0.05 e or more.", "A Bader charge is not an oxidation state: in a salt it's usually smaller, and in an alloy it also counts how the atoms share the space.", "Our own script averages the atoms' charges, and gives any maximum of the density on a bond between two like atoms of a non-metal or metalloid to those atoms.", "Electrons between the atoms, as in an electride, count as an atom's unless the density has a maximum there."], "values": {"mean_charges_e": {"Mg": 0.68, "In": -3.39}, "charges_of_unlike_sites_e": {"Mg1": 1.07, "Mg2": 0.68, "Mg3": 0.48}, "mean_basin_volumes_Å3": {"Mg": 15.7, "In": 56.1}}, "structure": {"cell": {"a": 4.462, "b": 13.35, "c": 4.513}, "sites": [["Mg", "2a", 0, 0, 0], ["Mg", "4i", 0, 0.3338, 0], ["Mg", "4j", 0, 0.1639, 0.5], ["In", "2c", 0.5, 0, 0.5]], "relaxed_in": "r²SCAN", "starting_structure": "a calculated one from the Alexandria database"}, "ground_state": {"method": "r²SCAN", "program": "our DFT code", "energy_above_hull_meV_per_atom": 10, "magnetic_order": "none"}, "run_times": {"this_property": ["Our DFT code, r²SCAN single point with Bader charges (6 atoms, 648 k-points): 18 s on 4 vCPUs (AMD EPYC)."]}}